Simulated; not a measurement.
{"film": "phosphosilicate glass with one P to eight Si", "gas": "H₂", "bond": "P=O", "reaction": "P=O + H₂ → P(H)–OH, an addition that leaves a single bond", "method": "Plane-wave PAW DFT in VASP 6.6.1, at Γ, in fixed periodic cells with one molecule and no spin. The learned potential PET-MAD, with D3(BJ), proposed paths from each bond's roomiest sides, chose the bonds that DFT repeats, and chose the optimiser's steps. r²SCAN+rVV10 converged every minimum and saddle on its own forces at 400 eV, and relaxed down both sides of each saddle. Vibrations, and the energies that an outcome or a doubt quotes, are also at those settings. The other energies are single points at those structures, at 600 eV and with harder PAW datasets for most non-metals, in r²SCAN+rVV10, r²SCAN, rev-vdW-DF2 and PBE0-D3(BJ), of which the last three may prefer other structures. The top and the products were also tried as a triplet and with opposed spins, in r²SCAN+rVV10.", "cells": "The film is modelled by 5 periodic cells, with no surface, which were chosen from 12 for a low energy and a wide gap. Each was built from chosen groups, with no dangling bond, by Wooten, Winer and Weaire's bond switching on our own rough springs, at a chosen 2.2 g/cm³, so its chemistry is assumed, and a deposited film has more defects. The learned potential PET-MAD-S 1.6 then relaxed each, with or without a brief anneal, and kept whichever of 50 or more local disturbances lowered it, and r²SCAN+rVV10 relaxed it to zero stress. This record uses 5 of them, with their atoms relaxed again in VASP.", "atoms_in_a_cell": {"Si": 32, "P": 4, "O": 74}, "check_against_measurements": "These reactions missed our check against the literature, which is thin, and covers only H₂O and H₂ at Si–O, Ge–O, Si–Si and Si–N. With zero-point energies, r²SCAN+rVV10's lowest energies of reaction were 0.5 to 1.6 eV under four measured enthalpies, in silica, a sodium silicate and amorphous silicon, with one sign right. That mean error of 1.1 eV, or 530% of their size, misses both our first mark of 35% and the looser 0.3 eV that replaced it. Looking afterwards, we found each measured value between our lowest and typical ones, so these quickly made cells' most strained bonds are probably weaker than those that such measurements see. Only two of three measured orders were right, as H₂ came out harder to free from silicon than from its nitride. Two barriers met their mark of 25% on average, which says little: H₂'s release from silicon was 36% too high, and SiO₂'s typical barrier for H₂O matched a value that a model only extrapolates from the growth of cracks.", "known_errors": "In 14 such reactions of small molecules, all four functionals put the top too low against CCSD(T), by 0.16 to 0.23 eV on average (12 to 18%). So their agreement doesn't bound the error, and a rate may be 10³ to 10⁴ times too high at 25 °C, though tunnelling would raise the true one. Their energies of reaction were 0.03 to 0.05 eV off (4 to 8%). At 26 bonds in films, none of them a sulphide or selenide, our second DFT code agreed in r²SCAN+rVV10 to about 0.01 eV (1 to 2%). So did a 2×2×2 mesh, but for In₂O₃ and silicon's Si–Si, where it was 0.05 to 0.08 eV higher (3 to 13%). The search can miss the molecule's lowest pose near a bond, which leaves a barrier too low. The rest is by the learned potential. In a cell twice as wide, tops moved by 0.05 eV on average (3%) and products by 0.08 eV (13%), mostly down. The choice of random bonds leaves a typical value unsure by about 0.2 eV (11% of a top, and 27% of an energy of reaction), and a lowest value depends on these cells' few most strained bonds. In eight cases of silicon's compounds with no metal, a search with twice the effort moved no lowest or median top or energy of reaction by over 0.07 eV (7% of their mean size).", "definitions": "The molecule H–Y splits across one of the film's bonds M–X, to give M–Y and X–H. Here M is P, X is O, and Y is the molecule's other H. Energies over the free gas include the strain of making room in a cell of fixed volume, which a surface would spare, and which can outweigh the bonds' own energies in a dense film or for a large molecule. The molecule reacts alone, inside the film. A second molecule, a surface, a charge or a radical can lower the barrier greatly. Other reactions, as where H goes to an atom that isn't bonded to M, weren't searched, and may be easier or end lower. These products too may lie lower once they have moved further apart. The top is the path's highest saddle, and the barrier counts from the lowest minimum found before it, which is usually the intact molecule near the bond or bound to M. Its way through the film to that minimum isn't included, and may be the slower step. The potential also proposed other forms of the molecule and of the products near the path's two ends, and the ways between those and the path weren't followed. The energy of reaction is that of the products' lowest form found. Where the film relaxed lower once the gas was taken away, energies count from that. Rates are for one bond, by harmonic transition-state theory, with no tunnelling or back reaction. Only the molecule, M, X and X's own H vibrate, none more softly than 60 cm⁻¹. A prefactor goes with the barrier as given, and so holds the zero-point term. The rate at 1 bar is the rate once there times the chance that a molecule is there, in equilibrium with an ideal gas, and free energies have each gas at 1 bar. The film needn't last at these temperatures.", "search": "The cells have 20 such bonds. The potential searched 20 at random. At the random ones it found a saddle at 20. Those counts aren't DFT's. The additions with which this gas's paths at P–O begin were tried too. The run times include the searches at P–O, for this gas and for like ones, and count these tries among those from other gases' saddles. A bond's products may be those of another path there, with Y on another side of P.", "summary_eV": {"the lowest top over the free gas": {"r²SCAN+rVV10": 1.53, "r²SCAN": 1.62, "rev-vdW-DF2": 1.54, "PBE0-D3(BJ)": 1.49, "note": "M and X stay bonded. The path's stretches weren't all joined by saddles' own descents, so it may have a further hump."}, "the barrier at the bond with the lowest top": {"r²SCAN+rVV10": 1.37, "r²SCAN": 1.37, "rev-vdW-DF2": 1.32, "PBE0-D3(BJ)": 1.35, "note": "M and X stay bonded. The path's stretches weren't all joined by saddles' own descents, so it may have a further hump."}, "the lowest energy of reaction": {"r²SCAN+rVV10": 0.43, "r²SCAN": 0.53, "rev-vdW-DF2": 0.39, "PBE0-D3(BJ)": 0.35, "note": "M and X stay bonded."}, "a typical top over the free gas": {"r²SCAN+rVV10": 2.11, "r²SCAN": 2.21, "rev-vdW-DF2": 2.06, "PBE0-D3(BJ)": 2.08, "note": "It's over 3 bonds. M and X stay bonded at 3 of them."}, "a typical barrier": {"r²SCAN+rVV10": 2.2, "r²SCAN": 2.21, "rev-vdW-DF2": 2.13, "PBE0-D3(BJ)": 2.2, "note": "It's over 3 bonds. M and X stay bonded at 3 of them."}, "a typical energy of reaction": {"r²SCAN+rVV10": 0.55, "r²SCAN": 0.65, "rev-vdW-DF2": 0.53, "PBE0-D3(BJ)": 0.46, "note": "It's over 3 bonds. M and X stay bonded at 3 of them."}}, "methods_agree_on": {"the sign of the lowest energy of reaction": true, "the sign of a typical energy of reaction": true, "the order of the bonds' tops": true, "the order of their energies of reaction": true}, "bonds": [{"cell": 3, "atoms_M_and_X": [33, 107], "chosen_for": "being typical", "outcome": "The path has one saddle. M and X stay bonded in the products.", "over_the_free_gas_and_the_bare_film_eV": {"before the top": {"r²SCAN+rVV10": -0.05, "r²SCAN": 0.05, "rev-vdW-DF2": 0.01, "PBE0-D3(BJ)": -0.06}, "top": {"r²SCAN+rVV10": 2.09, "r²SCAN": 2.2, "rev-vdW-DF2": 2.07, "PBE0-D3(BJ)": 2.08}, "products": {"r²SCAN+rVV10": 0.52, "r²SCAN": 0.62, "rev-vdW-DF2": 0.52, "PBE0-D3(BJ)": 0.44}}, "barrier_eV": {"r²SCAN+rVV10": 2.14, "r²SCAN": 2.14, "rev-vdW-DF2": 2.06, "PBE0-D3(BJ)": 2.15}, "r²SCAN+rVV10": {"zero-point_energies_to_add_eV": {"before the top": 0.1, "top": 0.11, "products": 0.31}, "top's_imaginary_wavenumber_with_the_rest_of_the_film_held_per_cm": 1526, "bare_film": {"M's_neighbours_Å": "O 1.45, O 1.56, O 1.58, O 1.58", "X's_neighbours_Å": "P 1.45", "distances_Å": {"M–X": 1.45}, "Bader_charges": {"M": 3.76, "X": -1.46}, "gap_at_Γ_eV": {"r²SCAN+rVV10": 5.85, "PBE0-D3(BJ)": 7.85}}, "before the top": {"distances_Å": {"M–X": 1.45, "M–Y": 3.53, "Y–H": 0.75, "X–H": 2.26}, "Bader_charges": {"M": 3.76, "X": -1.47, "Y": -0.04, "H": 0.04}, "Y's_neighbours_Å": "H 0.75", "gap_at_Γ_eV": {"r²SCAN+rVV10": 5.89, "PBE0-D3(BJ)": 7.89}}, "top": {"distances_Å": {"M–X": 1.54, "M–Y": 1.79, "Y–H": 1.06, "X–H": 1.23}, "Bader_charges": {"M": 3.66, "X": -1.4, "Y": -0.41, "H": 0.44}, "gap_at_Γ_eV": {"r²SCAN+rVV10": 4.72, "PBE0-D3(BJ)": 6.5}}, "products": {"distances_Å": {"M–X": 1.61, "M–Y": 1.42, "Y–H": 2.11, "X–H": 0.97}, "Bader_charges": {"M": 3.57, "X": -1.36, "Y": -0.53, "H": 0.62}, "Y's_neighbours_Å": "P 1.42", "gap_at_Γ_eV": {"r²SCAN+rVV10": 5.88, "PBE0-D3(BJ)": 7.8}}, "atoms_about_M_at_the_top_Å": "P(M) 0.00 0.00 0.00; O(X) -0.02 0.18 1.53; O 0.80 1.02 -0.91; O -1.21 -0.72 -0.73; O 1.04 -1.20 -0.18; H(H) -0.81 1.03 1.13; H(Y) -1.17 1.34 0.19; Si -1.13 -1.80 -1.99; O -3.32 -0.14 2.27; O -1.82 3.73 -1.17; O -4.15 1.18 0.10", "rates": {"25 °C": {"log10_prefactor_per_s": 12.2, "log10_rate_once_there_per_s": -23.9, "log10_rate_at_1_bar_per_s": -29.6, "its_range_over_the_methods": [-31.4, -29.3], "free_energy_of_reaction_eV": 1.13}, "400 °C": {"log10_prefactor_per_s": 12.0, "log10_rate_once_there_per_s": -4.0, "log10_rate_at_1_bar_per_s": -9.5, "its_range_over_the_methods": [-10.3, -9.3], "free_energy_of_reaction_eV": 1.62}, "900 °C": {"log10_prefactor_per_s": 11.8, "log10_rate_once_there_per_s": 2.6, "log10_rate_at_1_bar_per_s": -2.6, "its_range_over_the_methods": [-3.1, -2.6], "free_energy_of_reaction_eV": 2.28}}}}, {"cell": 4, "atoms_M_and_X": [33, 107], "chosen_for": "being typical", "outcome": "The path has one saddle. M and X stay bonded in the products.", "over_the_free_gas_and_the_bare_film_eV": {"before the top": {"r²SCAN+rVV10": -0.13, "r²SCAN": -0.04, "rev-vdW-DF2": -0.11, "PBE0-D3(BJ)": -0.14}, "top": {"r²SCAN+rVV10": 2.18, "r²SCAN": 2.29, "rev-vdW-DF2": 2.15, "PBE0-D3(BJ)": 2.17}, "products": {"r²SCAN+rVV10": 0.68, "r²SCAN": 0.78, "rev-vdW-DF2": 0.65, "PBE0-D3(BJ)": 0.58}}, "barrier_eV": {"r²SCAN+rVV10": 2.32, "r²SCAN": 2.33, "rev-vdW-DF2": 2.26, "PBE0-D3(BJ)": 2.31}, "r²SCAN+rVV10": {"zero-point_energies_to_add_eV": {"before the top": 0.06, "top": 0.11, "products": 0.32}, "top's_imaginary_wavenumber_with_the_rest_of_the_film_held_per_cm": 1527, "bare_film": {"M's_neighbours_Å": "O 1.45, O 1.55, O 1.58, O 1.58", "X's_neighbours_Å": "P 1.45", "distances_Å": {"M–X": 1.45}, "Bader_charges": {"M": 3.76, "X": -1.46}, "gap_at_Γ_eV": {"r²SCAN+rVV10": 5.48, "PBE0-D3(BJ)": 7.51}}, "before the top": {"distances_Å": {"M–X": 1.45, "M–Y": 3.27, "Y–H": 0.75, "X–H": 2.96}, "Bader_charges": {"M": 3.76, "X": -1.46, "Y": -0.02, "H": 0.03}, "Y's_neighbours_Å": "H 0.75", "gap_at_Γ_eV": {"r²SCAN+rVV10": 5.53, "PBE0-D3(BJ)": 7.56}}, "top": {"distances_Å": {"M–X": 1.54, "M–Y": 1.8, "Y–H": 1.09, "X–H": 1.21}, "Bader_charges": {"M": 3.66, "X": -1.39, "Y": -0.44, "H": 0.46}, "gap_at_Γ_eV": {"r²SCAN+rVV10": 4.43, "PBE0-D3(BJ)": 6.21}}, "products": {"distances_Å": {"M–X": 1.59, "M–Y": 1.42, "Y–H": 2.08, "X–H": 0.98}, "Bader_charges": {"M": 3.58, "X": -1.38, "Y": -0.55, "H": 0.65}, "Y's_neighbours_Å": "P 1.42", "gap_at_Γ_eV": {"r²SCAN+rVV10": 5.54, "PBE0-D3(BJ)": 7.48}}, "atoms_about_M_at_the_top_Å": "P(M) 0.00 0.00 0.00; O(X) -0.66 1.08 -0.88; O -0.92 -1.05 0.69; O 1.49 -0.47 -0.25; O 0.33 0.88 1.32; H(H) -0.71 0.11 -1.60; H(Y) -0.35 -0.92 -1.51; Si 1.47 2.03 1.54; Si 2.62 -0.21 -1.42; O 2.38 -1.25 -2.62; O 0.75 3.23 -2.10; O -2.60 0.25 -2.97", "rates": {"25 °C": {"log10_prefactor_per_s": 10.9, "log10_rate_once_there_per_s": -28.3, "log10_rate_at_1_bar_per_s": -31.2, "its_range_over_the_methods": [-33.0, -30.6], "free_energy_of_reaction_eV": 1.3}, "400 °C": {"log10_prefactor_per_s": 10.7, "log10_rate_once_there_per_s": -6.6, "log10_rate_at_1_bar_per_s": -10.2, "its_range_over_the_methods": [-11.0, -9.9], "free_energy_of_reaction_eV": 1.8}, "900 °C": {"log10_prefactor_per_s": 10.5, "log10_rate_once_there_per_s": 0.6, "log10_rate_at_1_bar_per_s": -3.1, "its_range_over_the_methods": [-3.5, -2.9], "free_energy_of_reaction_eV": 2.47}}}}, {"cell": 4, "atoms_M_and_X": [34, 108], "chosen_for": "a low top", "outcome": "The path has 2 saddles. The products' lowest form is 0.37 eV under the path's own end. M and X stay bonded in the products.", "over_the_free_gas_and_the_bare_film_eV": {"before the top": {"r²SCAN+rVV10": 0.15, "r²SCAN": 0.25, "rev-vdW-DF2": 0.22, "PBE0-D3(BJ)": 0.14}, "top": {"r²SCAN+rVV10": 1.53, "r²SCAN": 1.62, "rev-vdW-DF2": 1.54, "PBE0-D3(BJ)": 1.49}, "products": {"r²SCAN+rVV10": 0.54, "r²SCAN": 0.64, "rev-vdW-DF2": 0.52, "PBE0-D3(BJ)": 0.4}}, "barrier_eV": {"r²SCAN+rVV10": 1.37, "r²SCAN": 1.37, "rev-vdW-DF2": 1.32, "PBE0-D3(BJ)": 1.35}, "r²SCAN+rVV10": {"zero-point_energies_to_add_eV": {"before the top": 0.12, "top": 0.16, "products": 0.31}, "top's_imaginary_wavenumber_with_the_rest_of_the_film_held_per_cm": 432, "each_step's_start,_saddle_and_end_over_the_path's_start,_at_the_search's_settings,_eV": [[0.0, 1.37, 0.76], [0.79, 1.1, 0.77]], "bare_film": {"M's_neighbours_Å": "O 1.45, O 1.55, O 1.55, O 1.59", "X's_neighbours_Å": "P 1.45", "distances_Å": {"M–X": 1.45}, "Bader_charges": {"M": 3.78, "X": -1.47}, "gap_at_Γ_eV": {"r²SCAN+rVV10": 5.48, "PBE0-D3(BJ)": 7.51}}, "before the top": {"distances_Å": {"M–X": 1.45, "M–Y": 3.86, "Y–H": 0.74, "X–H": 2.29}, "Bader_charges": {"M": 3.79, "X": -1.47, "Y": -0.1, "H": 0.1}, "Y's_neighbours_Å": "H 0.74", "gap_at_Γ_eV": {"r²SCAN+rVV10": 5.54, "PBE0-D3(BJ)": 7.56}}, "top": {"distances_Å": {"M–X": 1.5, "M–Y": 2.68, "Y–H": 0.97, "X–H": 1.26}, "Bader_charges": {"M": 3.8, "X": -1.4, "Y": -0.51, "H": 0.46}, "other_bonds_changed": {"made": {"Si–H(Y)": 1}}, "gap_at_Γ_eV": {"r²SCAN+rVV10": 5.31, "PBE0-D3(BJ)": 7.19}}, "products": {"distances_Å": {"M–X": 1.58, "M–Y": 1.39, "Y–H": 3.3, "X–H": 0.99}, "Bader_charges": {"M": 3.54, "X": -1.43, "Y": -0.47, "H": 0.69}, "Y's_neighbours_Å": "P 1.39", "gap_at_Γ_eV": {"r²SCAN+rVV10": 5.59, "PBE0-D3(BJ)": 7.58}}, "atoms_about_M_at_the_top_Å": "P(M) 0.00 0.00 0.00; O(X) 0.55 -1.29 0.54; O 0.80 0.44 -1.22; O -1.48 -0.07 -0.39; O 0.11 1.14 1.06; H(H) 1.17 -1.67 -0.48; H(Y) 1.57 -1.69 -1.36; Si 2.27 -0.26 -1.85; O -0.68 -2.78 -1.52; O -0.25 -2.81 2.80; O 1.96 -0.41 -3.45; O 3.65 -1.16 -1.55; O 3.08 -3.14 -3.24", "rates": {"25 °C": {"log10_prefactor_per_s": 11.8, "log10_rate_once_there_per_s": -11.5, "log10_rate_at_1_bar_per_s": -21.0, "its_range_over_the_methods": [-22.6, -20.3], "free_energy_of_reaction_eV": 1.15}, "400 °C": {"log10_prefactor_per_s": 11.7, "log10_rate_once_there_per_s": 1.4, "log10_rate_at_1_bar_per_s": -5.9, "its_range_over_the_methods": [-6.6, -5.6], "free_energy_of_reaction_eV": 1.66}, "900 °C": {"log10_prefactor_per_s": 11.5, "log10_rate_once_there_per_s": 5.6, "log10_rate_at_1_bar_per_s": -0.8, "its_range_over_the_methods": [-1.2, -0.6], "free_energy_of_reaction_eV": 2.35}}}, "doubts": ["Some of these results are doubtful; see the notes after them."], "notes_on_the_results": {"doubts": ["The path's stretches weren't all joined by saddles' own descents, so it may have a further hump."]}}, {"cell": 4, "atoms_M_and_X": [36, 110], "chosen_for": "being typical", "outcome": "The path has 2 saddles. On the way H rests on another atom than X. The barrier counts from another minimum of the molecule's, which lies 0.27 eV under the path's start. The products' lowest form is 0.12 eV under the path's own end. M and X stay bonded in the products.", "over_the_free_gas_and_the_bare_film_eV": {"before the top": {"r²SCAN+rVV10": -0.12, "r²SCAN": -0.02, "rev-vdW-DF2": -0.1, "PBE0-D3(BJ)": -0.13}, "top": {"r²SCAN+rVV10": 2.04, "r²SCAN": 2.15, "rev-vdW-DF2": 1.97, "PBE0-D3(BJ)": 1.99}, "products": {"r²SCAN+rVV10": 0.43, "r²SCAN": 0.54, "rev-vdW-DF2": 0.44, "PBE0-D3(BJ)": 0.36}}, "barrier_eV": {"r²SCAN+rVV10": 2.16, "r²SCAN": 2.17, "rev-vdW-DF2": 2.07, "PBE0-D3(BJ)": 2.12}, "r²SCAN+rVV10": {"zero-point_energies_to_add_eV": {"before the top": 0.08, "top": 0.18, "products": 0.32}, "top's_imaginary_wavenumber_with_the_rest_of_the_film_held_per_cm": 429, "each_step's_start,_saddle_and_end_over_the_path's_start,_at_the_search's_settings,_eV": [[0.0, 1.71, 0.58], [0.58, 1.9, 0.41]], "bare_film": {"M's_neighbours_Å": "O 1.45, O 1.57, O 1.58, O 1.58", "X's_neighbours_Å": "P 1.45", "distances_Å": {"M–X": 1.45}, "Bader_charges": {"M": 3.74, "X": -1.45}, "gap_at_Γ_eV": {"r²SCAN+rVV10": 5.48, "PBE0-D3(BJ)": 7.51}}, "before the top": {"distances_Å": {"M–X": 1.45, "M–Y": 4.58, "Y–H": 0.75, "X–H": 5.47}, "Bader_charges": {"M": 3.74, "X": -1.45, "Y": -0.02, "H": 0.03}, "Y's_neighbours_Å": "H 0.75", "gap_at_Γ_eV": {"r²SCAN+rVV10": 5.56, "PBE0-D3(BJ)": 7.58}}, "top": {"distances_Å": {"M–X": 1.54, "M–Y": 2.04, "Y–H": 1.94, "X–H": 1.01}, "Bader_charges": {"M": 3.63, "X": -1.44, "Y": -0.53, "H": 0.7}, "gap_at_Γ_eV": {"r²SCAN+rVV10": 4.59, "PBE0-D3(BJ)": 6.3}}, "products": {"distances_Å": {"M–X": 1.6, "M–Y": 1.4, "Y–H": 3.01, "X–H": 0.97}, "Bader_charges": {"M": 3.56, "X": -1.38, "Y": -0.52, "H": 0.65}, "Y's_neighbours_Å": "P 1.40", "gap_at_Γ_eV": {"r²SCAN+rVV10": 5.38, "PBE0-D3(BJ)": 7.39}}, "atoms_about_M_at_the_top_Å": "P(M) 0.00 0.00 0.00; O(X) -0.83 0.20 1.29; O 0.52 -1.42 -0.37; O -0.17 0.95 -1.22; O 1.38 0.64 0.52; H(Y) -1.80 -0.71 -0.66; H(H) -1.80 -0.04 1.17; Si 2.87 0.51 -0.16; Si 0.96 -2.70 0.61; Si -0.80 2.49 -1.41; O -1.41 2.82 0.03; O -3.37 -0.42 0.94; O -1.59 -0.28 -3.28; Si -3.69 -0.73 -0.71; O -3.59 0.49 -1.78; Si -2.64 0.92 -2.99; O -3.68 -2.23 -1.38; Si -4.23 -0.66 2.31", "rates": {"25 °C": {"log10_prefactor_per_s": 10.1, "log10_rate_once_there_per_s": -26.4, "log10_rate_at_1_bar_per_s": -30.2, "its_range_over_the_methods": [-32.0, -28.9], "free_energy_of_reaction_eV": 1.05}, "400 °C": {"log10_prefactor_per_s": 10.5, "log10_rate_once_there_per_s": -5.7, "log10_rate_at_1_bar_per_s": -10.0, "its_range_over_the_methods": [-10.8, -9.4], "free_energy_of_reaction_eV": 1.55}, "900 °C": {"log10_prefactor_per_s": 10.5, "log10_rate_once_there_per_s": 1.2, "log10_rate_at_1_bar_per_s": -3.1, "its_range_over_the_methods": [-3.6, -2.8], "free_energy_of_reaction_eV": 2.22}}}}, {"cell": 5, "atoms_M_and_X": [34, 108], "chosen_for": "a low top", "outcome": "The path has 2 saddles. With the rest of the film held, the reacting atoms have no unstable vibration at the top, so their softest stands in for it, and any rate is rougher. M and X stay bonded in the products.", "over_the_free_gas_and_the_bare_film_eV": {"before the top": {"r²SCAN+rVV10": -0.04, "r²SCAN": 0.06, "rev-vdW-DF2": -0.02, "PBE0-D3(BJ)": -0.05}, "top": {"r²SCAN+rVV10": 1.62, "r²SCAN": 1.72, "rev-vdW-DF2": 1.55, "PBE0-D3(BJ)": 1.54}, "products": {"r²SCAN+rVV10": 0.95, "r²SCAN": 1.05, "rev-vdW-DF2": 0.91, "PBE0-D3(BJ)": 0.84}}, "barrier_eV": {"r²SCAN+rVV10": 1.66, "r²SCAN": 1.66, "rev-vdW-DF2": 1.58, "PBE0-D3(BJ)": 1.59}, "r²SCAN+rVV10": {"zero-point_energies_to_add_eV": {"before the top": 0.1, "top": 0.27, "products": 0.27}, "each_step's_start,_saddle_and_end_over_the_path's_start,_at_the_search's_settings,_eV": [[0.0, 1.53, 1.51], [1.51, 1.68, 0.99]], "bare_film": {"M's_neighbours_Å": "O 1.46, O 1.55, O 1.57, O 1.57", "X's_neighbours_Å": "P 1.46", "distances_Å": {"M–X": 1.46}, "Bader_charges": {"M": 3.77, "X": -1.48}, "gap_at_Γ_eV": {"r²SCAN+rVV10": 5.32, "PBE0-D3(BJ)": 7.32}}, "before the top": {"distances_Å": {"M–X": 1.46, "M–Y": 6.13, "Y–H": 0.75, "X–H": 4.65}, "Bader_charges": {"M": 3.77, "X": -1.48, "Y": 0.07, "H": -0.07}, "Y's_neighbours_Å": "H 0.75", "gap_at_Γ_eV": {"r²SCAN+rVV10": 5.37, "PBE0-D3(BJ)": 7.36}}, "top": {"distances_Å": {"M–X": 1.58, "M–Y": 1.82, "Y–H": 1.85, "X–H": 0.97}, "Bader_charges": {"M": 3.68, "X": -1.43, "Y": -0.65, "H": 0.68}, "other_bonds_changed": {"made": {"Si–H(Y)": 1}}, "gap_at_Γ_eV": {"r²SCAN+rVV10": 5.28, "PBE0-D3(BJ)": 7.11}}, "products": {"distances_Å": {"M–X": 1.7, "M–Y": 1.4, "Y–H": 2.18, "X–H": 0.97}, "Bader_charges": {"M": 3.53, "X": -1.4, "Y": -0.48, "H": 0.64}, "Y's_neighbours_Å": "P 1.40", "gap_at_Γ_eV": {"r²SCAN+rVV10": 5.32, "PBE0-D3(BJ)": 7.32}}, "atoms_about_M_at_the_top_Å": "P(M) 0.00 0.00 0.00; O -1.05 -0.34 1.08; O -0.54 -0.08 -1.45; O(X) 1.52 -0.33 0.26; O 0.17 1.57 0.12; H(Y) -0.02 -1.82 -0.09; H(H) 1.70 -1.29 0.32; Si -1.02 -2.09 1.17; Si 1.19 2.42 1.08; Si -1.56 -1.04 -2.33; O 0.29 -2.59 2.04; O 2.72 2.10 0.69; O -0.99 -2.56 -2.35; O -1.76 -3.16 0.14; O 3.40 -1.99 -1.11; O 3.94 0.55 -1.10; Si -1.49 -3.76 -1.35; Si 4.43 -0.89 -0.53; O 4.40 -0.85 1.09", "rates": {"25 °C": {"log10_prefactor_per_s": 9.0, "log10_rate_once_there_per_s": -19.1, "log10_rate_at_1_bar_per_s": -24.6, "its_range_over_the_methods": [-26.3, -23.3], "free_energy_of_reaction_eV": 1.52}, "400 °C": {"log10_prefactor_per_s": 10.1, "log10_rate_once_there_per_s": -2.4, "log10_rate_at_1_bar_per_s": -7.5, "its_range_over_the_methods": [-8.3, -7.0], "free_energy_of_reaction_eV": 2.0}, "900 °C": {"log10_prefactor_per_s": 10.2, "log10_rate_once_there_per_s": 3.1, "log10_rate_at_1_bar_per_s": -1.8, "its_range_over_the_methods": [-2.3, -1.5], "free_energy_of_reaction_eV": 2.64}}}}, {"cell": 5, "atoms_M_and_X": [36, 110], "chosen_for": "low products", "outcome": "The path has 2 saddles. The barrier counts from another minimum of the molecule's, which lies 0.40 eV under the path's start. With the rest of the film held, the reacting atoms have no unstable vibration at the top, so their softest stands in for it, and any rate is rougher. M and X stay bonded in the products.", "over_the_free_gas_and_the_bare_film_eV": {"before the top": {"r²SCAN+rVV10": -0.11, "r²SCAN": -0.01, "rev-vdW-DF2": -0.09, "PBE0-D3(BJ)": -0.11}, "top": {"r²SCAN+rVV10": 1.63, "r²SCAN": 1.74, "rev-vdW-DF2": 1.5, "PBE0-D3(BJ)": 1.57}, "products": {"r²SCAN+rVV10": 0.43, "r²SCAN": 0.53, "rev-vdW-DF2": 0.39, "PBE0-D3(BJ)": 0.35}}, "barrier_eV": {"r²SCAN+rVV10": 1.74, "r²SCAN": 1.75, "rev-vdW-DF2": 1.59, "PBE0-D3(BJ)": 1.68}, "r²SCAN+rVV10": {"zero-point_energies_to_add_eV": {"before the top": 0.07, "top": 0.24, "products": 0.3}, "each_step's_start,_saddle_and_end_over_the_path's_start,_at_the_search's_settings,_eV": [[0.0, 1.12, 1.1], [1.09, 1.34, 0.16]], "bare_film": {"M's_neighbours_Å": "O 1.45, O 1.56, O 1.57, O 1.58", "X's_neighbours_Å": "P 1.45", "distances_Å": {"M–X": 1.45}, "Bader_charges": {"M": 3.77, "X": -1.46}, "gap_at_Γ_eV": {"r²SCAN+rVV10": 5.32, "PBE0-D3(BJ)": 7.32}}, "before the top": {"distances_Å": {"M–X": 1.45, "M–Y": 4.48, "Y–H": 0.74, "X–H": 3.66}, "Bader_charges": {"M": 3.77, "X": -1.46, "Y": -0.03, "H": 0.03}, "Y's_neighbours_Å": "H 0.74", "gap_at_Γ_eV": {"r²SCAN+rVV10": 5.4, "PBE0-D3(BJ)": 7.4}}, "top": {"distances_Å": {"M–X": 1.56, "M–Y": 1.94, "Y–H": 2.01, "X–H": 0.98}, "Bader_charges": {"M": 3.68, "X": -1.42, "Y": -0.63, "H": 0.69}, "other_bonds_changed": {"made": {"Si–H(Y)": 1}}, "gap_at_Γ_eV": {"r²SCAN+rVV10": 4.89, "PBE0-D3(BJ)": 6.69}}, "products": {"distances_Å": {"M–X": 1.67, "M–Y": 1.4, "Y–H": 2.11, "X–H": 0.97}, "Bader_charges": {"M": 3.54, "X": -1.36, "Y": -0.5, "H": 0.61}, "Y's_neighbours_Å": "P 1.40", "gap_at_Γ_eV": {"r²SCAN+rVV10": 5.63, "PBE0-D3(BJ)": 7.55}}, "atoms_about_M_at_the_top_Å": "P(M) 0.00 0.00 0.00; O 0.50 0.35 1.42; O 0.06 1.29 -0.86; O(X) 0.31 -1.52 -0.20; O -1.58 -0.16 0.17; H(Y) 1.83 0.11 -0.63; H(H) 1.26 -1.77 -0.19; Si 1.72 1.58 -1.35; O -0.61 -0.84 -2.63; O 3.01 1.96 -0.40; O 2.11 1.04 -2.83; O -1.32 -3.15 -1.79; O 2.91 -2.73 0.16", "rates": {"25 °C": {"log10_prefactor_per_s": 9.0, "log10_rate_once_there_per_s": -20.5, "log10_rate_at_1_bar_per_s": -24.2, "its_range_over_the_methods": [-26.1, -22.0], "free_energy_of_reaction_eV": 1.03}, "400 °C": {"log10_prefactor_per_s": 9.8, "log10_rate_once_there_per_s": -3.2, "log10_rate_at_1_bar_per_s": -7.4, "its_range_over_the_methods": [-8.2, -6.4], "free_energy_of_reaction_eV": 1.52}, "900 °C": {"log10_prefactor_per_s": 10.0, "log10_rate_once_there_per_s": 2.5, "log10_rate_at_1_bar_per_s": -1.7, "its_range_over_the_methods": [-2.1, -1.1], "free_energy_of_reaction_eV": 2.18}}}, "doubts": ["Some of these results are doubtful; see the notes after them."], "notes_on_the_results": {"doubts": ["The path's stretches weren't all joined by saddles' own descents, so it may have a further hump."]}}], "run_times": ["r²SCAN+rVV10 relaxation of the film alone, in VASP, 5 runs (110 atoms): 235 to 318 s each on 16 vCPUs (AMD EPYC, Intel Xeon).", "a search for the reaction's paths with the learned potential PET-MAD and D3(BJ), 22 runs (112 to 113 atoms): 432 to 11,553 s each on 8 vCPUs (AMD EPYC, Intel Xeon).", "a search for the reaction's paths with the learned potential PET-MAD and D3(BJ), 3 runs (113 atoms): 3,620 to 5,134 s each on 32 vCPUs (AMD EPYC).", "a search from other gases' saddles with the learned potential PET-MAD and D3(BJ), 10 runs (112 atoms): 391 to 3,978 s each on 8 vCPUs (AMD EPYC, Intel Xeon).", "a search for the ways between a path's saddles with the learned potential PET-MAD and D3(BJ), 4 runs (112 atoms): 61 to 221 s each on 8 vCPUs (Intel Xeon).", "r²SCAN+rVV10 search for the saddle and its two sides, in VASP, with the learned potential PET-MAD choosing the steps, 7 runs (112 atoms): 1,951 to 4,103 s each on 16 vCPUs (AMD EPYC).", "r²SCAN+rVV10 relaxation of the products, in VASP, with the learned potential PET-MAD choosing the steps, 6 runs (112 atoms): 167 to 360 s each on 16 vCPUs (AMD EPYC, Intel Xeon).", "single points in r²SCAN+rVV10, then rev-vdW-DF2, then r²SCAN, then PBE0-D3(BJ), in VASP, 22 runs (2 to 112 atoms): 162 to 1,865 s each on 16 vCPUs (AMD EPYC, Intel Xeon).", "r²SCAN+rVV10 vibrations of the reacting atoms, by finite differences, in VASP, 24 runs (110 to 112 atoms): 506 to 1,718 s each on 16 vCPUs (AMD EPYC, Intel Xeon).", "r²SCAN+rVV10 single points with no spin, opposed spins and as a triplet, in VASP, 12 runs (112 atoms): 354 to 2,645 s each on 16 vCPUs (AMD EPYC, Intel Xeon).", "r²SCAN+rVV10 relaxation of the film once the gas is taken out, in VASP, with the learned potential PET-MAD choosing the steps, 6 runs (110 atoms): 181 to 794 s each on 16 vCPUs (AMD EPYC, Intel Xeon).", "r²SCAN+rVV10 relaxation and vibrations of the free gas, in VASP (2 atoms): 198 s on 16 vCPUs (AMD EPYC)."]}